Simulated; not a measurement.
{"formula": "K2U2PuSe6", "space_group": "C2/m", "property": "band gap", "method": {"name": "HSE06, without phonons or spin–orbit coupling", "program": "dft", "known_error": "We have no test on such magnets, and in our tests on four magnetic dioxides of actinides HSE06 missed the measured gap by 0.3 eV on average."}, "notes": ["Whether the gap is direct is judged in the zone of the magnetic cell, which is twice as large as the crystal's primitive cell and folds its bands.", "HSE06 with spin–orbit coupling isn't set up here for magnets.", "Spin–orbit coupling, which is left out, splits a partly filled f shell, and may change this gap markedly.", "The remaining notes are on the crystal's structure and ground state.", "A partly filled 5f shell has several states in r²SCAN, and a calculation can end in one that is up to 0.1 eV per atom above the lowest, with another gap and another ranking of the magnetic orders.", "The ground state's moments on uranium and plutonium are the spins alone, without the orbital moments that spin–orbit coupling brings. The real moments on uranium and plutonium, and their order, may be quite different, or they may vanish.", "r²SCAN puts the filled 5f levels of uranium and plutonium too high and the empty ones too low, so the real gap may be much wider than r²SCAN's.", "The ground state's band edges weren't searched for again with spin–orbit coupling, so its gap with that may be too wide. The ground state's two gaps alone don't show whether spin–orbit coupling has inverted the bands.", "r²SCAN+rVV10 can choose the wrong magnetic order, or give one to a crystal that really has none."], "structure": {"cell": {"a": 7.371, "b": 12.686, "c": 7.997, "beta": 107.7}, "sites": [["K", "4g", 0, 0.1658, 0], ["U", "4h", 0, 0.334, 0.5], ["Pu", "2c", 0, 0, 0.5], ["Se", "4i", 0.2693, 0, 0.2946], ["Se", "8j", 0.2339, 0.1699, 0.7058]], "relaxed_in": "r²SCAN+rVV10", "starting_structure": "a calculated one from the Alexandria database"}, "values": {"band_gap_eV": 0.53, "gap_type": "indirect", "least_direct_gap_eV": 0.61, "band_gap_with_spin_orbit_eV": null}, "ground_state": {"method": "r²SCAN+rVV10", "program": "dft", "energy_above_hull_meV_per_atom": 16, "band_gap_eV": 0.1, "band_gap_with_spin_orbit_eV": 0.15, "magnetic_order": "antiferromagnetic"}, "run_times": {"this_property": ["HSE06 single point with band energies, 3 runs (22 atoms, 12 k-points, spin-polarised): from 22 min (bands at 7 k-points) to 2.9 h (bands at 5 k-points) on 32 vCPUs (Intel Xeon), summing to 3.9 h.", "PBEsol+U single point, with its SCF unconverged (22 atoms, 4 k-points, spin-polarised): 3.5 min on 4 vCPUs (Intel Xeon).", "PBEsol+U single point, 2 runs (22 atoms, 4 k-points, spin-polarised): 1.9 to 21 min each on 4 vCPUs (Intel Xeon).", "PBEsol+U search for the lowest filling of the orbitals (22 atoms, 4 k-points, spin-polarised, light settings): 12 min on 16 vCPUs (Intel Xeon).", "HSE06 single point with band energies, with its SCF unconverged (22 atoms, 12 k-points, bands at 5 k-points, spin-polarised): 5.1 min on 32 vCPUs (Intel Xeon).", "Together these used 132 vCPU-hours."]}}